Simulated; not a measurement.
{"formula": "Pb5SnCl12", "space_group": "C2/m", "property": "relaxed structure and formation energy", "method": {"name": "r²SCAN+rVV10", "program": "dft", "known_error": "On layered crystals in our tests, it missed measured formation enthalpies by 0.08 eV per atom and volumes by 1.9% on average. Its competing phases and elements may have used any of our builds. Put on one zero, their energies agreed within 0.13 meV per atom in nine of ten, but about one magnetic run in fifty ended in another state."}, "notes": ["A learned potential took the relaxation's first steps, and DFT finished it. No distortion of lower symmetry was looked for, except any that an order of spins or orbitals brings, so the crystal may be unstable against one.", "The values with spin–orbit coupling rest on a further run, with no atom moved. All the others leave it out. In our tests on four compounds of Pb, formation energies lay 0.12 eV per atom below measured enthalpies on average without the coupling, and 0.03 below with it.", "The hull is built from a list of measured and predicted phases of these elements, in the same method. Most of those were relaxed by a learned potential and then loosely by DFT, which in a few left the potential's cell as it was.", "Without spin–orbit coupling, which lowers free atoms of Tl, Pb, Bi and Po, the cohesive energy is too high.", "A label such as Pb1 counts that element's sites, in the structure's order.", "The formation energy is relative to fcc Pb, grey Sn and Cl₂ molecules.", "Our list of phases has no other structure of this formula, so none was compared.", "Without spin–orbit coupling, the gap in r²SCAN+rVV10 of a halide of Tl or Pb is typically about 10% too narrow.", "With spin–orbit coupling a gap in r²SCAN+rVV10 is usually too narrow, so it needn't be nearer the real one than the gap without."], "caution": "Some of these results are doubtful; see the notes after them.", "values": {"formation_energy_eV_per_atom": -1.332, "energy_above_hull_meV_per_atom": 91, "cohesive_energy_eV_per_atom": 3.26, "band_gap_eV": 2.57, "density_g_per_cm3": 4.88, "volume_Å3_per_atom": 29.88, "magnetic_order": "none", "formation_energy_with_spin_orbit_eV_per_atom": -1.241, "band_gap_with_spin_orbit_eV": 2.09, "dimensions_of_bonding": 2, "is_polar": false, "nearest_neighbours_Å": {"Sn–Cl": 2.87, "Pb–Cl": 2.91}, "neighbours": {"Pb1, Pb2 and Pb3": "6 Cl at 2.91 to 2.92 Å [PbCl₆ octahedron, angles 80 to 99°]", "Sn": "6 Cl at 2.87 Å [SnCl₆ octahedron, angles 82 to 98°]", "Cl1 and Cl3": "1 Sn at 2.87 Å and 2 Pb at 2.91 Å", "Cl2 and Cl4": "3 Pb at 2.91 to 2.92 Å"}, "lowest_mixture_of_other_formulas": [{"formula": "PbCl2", "space_group": "Pnma", "share_of_atoms": 0.833, "formation_energy_eV_per_atom": -1.464, "structure_is_from": "the Materials Project"}, {"formula": "SnCl2", "space_group": "Pnma", "share_of_atoms": 0.167, "formation_energy_eV_per_atom": -1.218, "structure_is_from": "the Materials Project"}], "energy_above_that_mixture_meV_per_atom": 91}, "structure": {"cell": {"a": 7.611, "b": 13.183, "c": 11.019, "beta": 103.31}, "sites": [["Pb", "2a", 0, 0, 0], ["Pb", "4g", 0, 0.3333, 0], ["Pb", "4h", 0, 0.1667, 0.5], ["Sn", "2d", 0, 0.5, 0.5], ["Cl", "4i", 0.2147, 0, 0.6306], ["Cl", "4i", 0.3777, 0, 0.1322], ["Cl", "8j", 0.208, 0.3356, 0.6307], ["Cl", "8j", 0.1221, 0.1665, 0.8658]], "relaxed_in": "r²SCAN+rVV10", "before_relaxation": {"source": "a calculated one from the Alexandria database", "space_group": "C2/m", "cell": {"a": 7.555, "b": 13.185, "c": 12.765, "beta": 90.11}, "sites": [["Pb", "2a", 0, 0, 0], ["Pb", "4g", 0, 0.3334, 0], ["Pb", "4h", 0, 0.1667, 0.5], ["Sn", "2d", 0, 0.5, 0.5], ["Cl", "4i", 0.1707, 0, 0.6154], ["Cl", "4i", 0.3345, 0, 0.1171], ["Cl", "8j", 0.164, 0.3355, 0.6155], ["Cl", "8j", 0.1653, 0.1667, 0.8827]]}}, "notes_on_the_results": {"notes": ["Through their 6 Cl, Pb1 and Pb2 each share edges with 6 Pb. Through its 6 Cl, Pb3 shares edges with 3 Pb and 3 Sn. Through its 6 Cl, Sn shares edges with 6 Pb.", "The strongest bonds, judged by their lengths, form layers, and the shortest contact between those is Cl–Cl at 3.57 Å.", "No moments survive from a start with parallel spins.", "Whether the band gap is direct is left open, since the calculated cell is nearly 3 copies of a smaller one, whose bands it folds together."]}, "run_times": {"relaxation_and_ground_state": ["The learned potential PET-MAD, first guess at the structure, which DFT may not use (18 atoms): 21 s on 4 vCPUs (AMD EPYC).", "r²SCAN+rVV10 single point (18 atoms, 18 k-points, spin-polarised): 14 s on 16 vCPUs (Intel Xeon).", "r²SCAN+rVV10 single point (18 atoms, 12 k-points): 11 s on 4 vCPUs (Intel Xeon).", "r²SCAN+rVV10 relaxation, 3 runs (18 atoms): from 10 s (18 k-points, 2 steps) to 22 s (18 k-points, 9 steps) on 16 vCPUs (Intel Xeon), summing to 50 s.", "r²SCAN+rVV10 single point with band energies, 2 runs (18 atoms, 18 k-points): 11 s (bands at 20 k-points) and 21 s (bands at 52 k-points) on 16 vCPUs (Intel Xeon).", "r²SCAN+rVV10+SOC single point with band energies, 2 runs (18 atoms, 12 k-points): 20 s (bands at 12 k-points) and 42 s (with a search for the band edges over many further k-points) on 16 vCPUs (Intel Xeon).", "Together these used 44 vCPU-minutes."]}}